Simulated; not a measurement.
{"formula": "La3CoGa5", "space_group": "P-62m", "property": "relaxed structure and formation energy", "method": {"name": "r²SCAN", "program": "dft", "known_error": "On magnetic metals in our tests, it missed measured formation enthalpies by 0.08 eV per atom and volumes by 2% on average. Its competing phases and elements may have used any of our builds. Put on one zero, their energies agreed within 0.13 meV per atom in nine of ten, but about one magnetic run in fifty ended in another state."}, "notes": ["A learned potential took the relaxation's first steps, and DFT finished it. No distortion of lower symmetry was looked for, except any that an order of spins or orbitals brings, so the crystal may be unstable against one.", "The hull is built from a list of measured and predicted phases of these elements, in the same method. Most of those were relaxed by a learned potential and then loosely by DFT, which in a few left the potential's cell as it was.", "In our tests the cohesive energies of 22 transition metals missed by 0.4 eV per atom on average, and a compound carries its elements' errors in proportion.", "The states at the Fermi level are averaged over about 0.1 eV.", "A label such as Ga1 counts that element's sites, in the structure's order.", "The formation energy is relative to double hcp La, ferromagnetic fcc Co (lower in r²SCAN than its usual form) and α-Ga.", "Our list of phases has no other structure of this formula, so none was compared.", "r²SCAN puts the magnetic metals Cr, Fe and Co too low in energy beside many of their compounds, so one that has been made can seem unstable, most of all where that element is among its competing phases. In our tests, the formation energies of CoSb, Co₂P, Zr₂Co, HfCo₂, FeGe, FeSi and Cr₃Si lay about 0.1 to 0.2 eV per atom above measured ones, but those of Pt's alloys with Cr or Fe (CrPt₃, FePt, FePt₃ and Fe₃Pt) lay about as far below."], "caution": "Some of these results are doubtful; see the notes after them.", "structure": {"cell": {"a": 7.154, "c": 4.468}, "sites": [["La", "3f", 0.3918, 0, 0], ["Co", "1a", 0, 0, 0], ["Ga", "2d", "1/3", "2/3", 0.5], ["Ga", "3g", 0.7751, 0, 0.5]], "relaxed_in": "r²SCAN", "before_relaxation": {"source": "a guess, made by putting other elements into another crystal's structure, and relaxing or resizing it with learned potentials", "space_group": "P-62m", "cell": {"a": 7.133, "c": 4.426}, "sites": [["La", "3f", 0.3919, 0, 0], ["Co", "1a", 0, 0, 0], ["Ga", "2d", "1/3", "2/3", 0.5], ["Ga", "3g", 0.7741, 0, 0.5]]}}, "values": {"formation_energy_eV_per_atom": -0.556, "energy_above_hull_meV_per_atom": 144, "cohesive_energy_eV_per_atom": 3.97, "band_gap_eV": 0.0, "states_at_fermi_level_per_eV_per_atom": 0.68, "unenhanced_sommerfeld_coefficient_mJ_per_K2_per_mol_of_atoms": 1.6, "density_g_per_cm3": 6.91, "volume_Å3_per_atom": 22.0, "magnetic_order": "antiferromagnetic", "kind_of_order_is_decided_in_this_method": false, "net_moment_μB_per_formula_unit": 0.0, "dimensions_of_bonding": 3, "is_polar": false, "nearest_neighbours_Å": {"Co–Ga": 2.75, "Ga–Ga": 2.79, "La–Co": 2.8}, "neighbours": {"La": "1 Co at 2.80 Å, 10 Ga (4 at 3.14, 4 at 3.31 and 2 at 3.54 Å) and 4 La at 3.82 Å", "Co": "6 Ga at 2.75 Å and 3 La at 2.80 Å", "Ga1": "3 Ga at 2.85 Å and 6 La at 3.14 Å", "Ga2": "2 Co at 2.75 Å, 4 Ga (2 at 2.79 and 2 at 2.85 Å) and 6 La (4 at 3.31 and 2 at 3.54 Å)"}, "lowest_mixture_of_other_formulas": [{"formula": "La2Ga3", "space_group": "Cmcm", "share_of_atoms": 0.556, "formation_energy_eV_per_atom": -0.768, "structure_is_from": "Alexandria"}, {"formula": "LaGa2", "space_group": "P6/mmm", "share_of_atoms": 0.333, "formation_energy_eV_per_atom": -0.819, "structure_is_from": "the Materials Project"}, {"formula": "Co", "share_of_atoms": 0.111}], "energy_above_that_mixture_meV_per_atom": 144}, "notes_on_the_results": {"notes": ["The relaxed crystal is itself among the listed phases, one built by analogy with a form of Lu₃CoGa₅.", "The magnetic order is undecided, since the lowest states are too close to rank with confidence. Only some starts reach its moments, and DFT often gives such a metal moments that the real one lacks, so this one's may not be real."]}, "run_times": {"relaxation_and_ground_state": ["The learned potential PET-OMat, first guess at the structure, which DFT may not use (9 atoms): 9 s on 4 vCPUs (Intel Xeon).", "r²SCAN single point, 10 runs: from 7 s (9 atoms, 200 k-points, light settings) to 43 s (18 atoms, 100 k-points, spin-polarised, light settings) on 4 vCPUs, summing to 3.2 min.", "r²SCAN single point, 3 runs (18 atoms, spin-polarised): from 29 s to 37 s (both of those: 144 k-points, light settings) on 16 vCPUs (AMD EPYC), summing to 99 s.", "r²SCAN relaxation, 2 runs (9 atoms, 243 k-points): 13 s (4 steps) and 37 s (5 steps) on 4 vCPUs.", "r²SCAN relaxation (18 atoms, 135 k-points, spin-polarised, 5 steps): 34 s on 16 vCPUs (AMD EPYC).", "r²SCAN single point with band energies (18 atoms, 294 k-points, bands at 72 k-points, spin-polarised): 59 s on 16 vCPUs (AMD EPYC).", "Together these used 68 vCPU-minutes."]}}